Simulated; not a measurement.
{"property": "capture of carriers at a defect's level", "host": "α-Al₂O₃", "formula": "Al2O3", "space_group": "R-3c", "defect": "N on a site of O next to Y on a site of Al", "symbol": "N_O–Y_Al", "level": "(+1/0)", "method": "Every value is calculated by DFT, and not measured, in our plane-wave PAW DFT code. Each is under its method's name: the screened hybrid HSE06; DD-r²SCAN, which is r²SCAN with a share of 1/ε∞ = 0.322 of unscreened exact exchange; the middle-range hybrid HISS; or plain r²SCAN, whose gap is too narrow. The cell has 190 sites, on r²SCAN's lattice, with one mean-value k-point and smooth cutoffs centred on 510 eV (HSE06 and HISS) and 540 eV (DD-r²SCAN and r²SCAN). Each charge's start came from a search of many sites, shapes and spins in r²SCAN and HSE06, on an earlier build. HSE06 relaxed those starts. To find two states that a downhill path joins, one charge's structure is then given the other charge and relaxed. Each method relaxed both states at those spins, and followed each along the line through the minima, with closed shells kept unpolarised. Lower electronic states were searched for at both minima's structures, and not at the other points. The points take a looser SCF tolerance than the default, which moved a test's energy by under 0.2 meV. Where the carrier leaves its orbital on the defect, the difference of the two curves is extended as a straight line. Levels have Kumagai and Oba's correction (Phys. Rev. B 89, 195205), and count from that method's own band edges. The ions beyond the cell are added, as a second vibration that a point charge displaces, to the relaxation energies, Huang–Rhys factors, light, barriers and cross-sections. Cross-sections follow Alkauskas, Yan and Van de Walle (Phys. Rev. B 90, 075202), on each method's anharmonic curves. All take HSE06's electron–phonon coupling with the bands within 26 meV of the edge, uncorrected for the cell's charge, and a point charge's Sommerfeld factor at HSE06's harmonic mean mass. That analysis is by our own code. There is no spin–orbit coupling, dispersion term, vibrational entropy or narrowing of the gap by vibrations.", "lab_check": {"result": "This kind missed most of the marks that were set before it was compared with measurements. Only its levels passed. The figures are HSE06's, mostly for Si, Ge and GaN, and no gate oxide or silicon nitride was checked.", "levels": "Passed in HSE06 and DD-r²SCAN, and missed in the other two. 55 of 57 were found, and missed by 0.13 eV on average (10% of the gap), and by up to 0.67. DD-r²SCAN's missed by 0.13, HISS's by 0.18 and r²SCAN's by 0.28. Differences within a host missed by 0.14 eV, which is 90% of their mean size, though those over 0.2 eV had the right sign in 93% of pairs. The only three in oxides (Ga₂O₃ and ZnO) were all about 0.4 eV too shallow (34 to 71% of their depth). HSE06's gaps of GaN and AlN are 8% too narrow, and the other hybrids' 5 to 16% too wide. Oxides' gaps may be further off.", "relaxation_energies": "Missed. 20 were too large by 0.17 eV on average (53% of the measured mean), as an offset and not a factor, and the other hybrids' were larger still. In GaN about 0.07 eV of that comes from how the measured ones are defined. Changes within a host were good to 28%, and those over 0.1 eV had the right sign in 96% of pairs. Ten phonon energies were 37% too low, largely as they leave out the ions beyond the cell.", "light": "Missed. All 16 energies were too low, by 0.45 eV on average (17%; DD-r²SCAN's missed by 12% and HISS's by 11%) and by up to 1.3 in ZnO, though changes over 0.2 eV within a host all had the right sign. Ten widths in GaN were within 11% on average, but their order was unreliable.", "cross_sections": "Missed badly. 30 of 44 got a value. The 16 that release under three times their relaxation energy were off by a median factor of 10, and by up to 10⁵. The other 14 were off by a median factor of about 6,000, and by up to 10¹⁰ or more, nearly all too low, as were all 7 at attractive centres.", "barriers": "Missed. The cross-sections' own had a value for only 11, which missed by 0.02 eV on average, or as much as their size. Of the 16 classical barriers on the curves, 8 were under 0.1 eV, and the rest were 0.12 to 2.3 eV. So a high barrier or a small cross-section here doesn't show that the real capture is slow."}, "known_error": "A random sample, of 69 levels of 25 defects, was repeated in HSE06 in a cell about twice as large, at one k-point. In gaps over 2 eV the levels moved by 0.3% of the gap on average, the relaxation energies by 1.5% of their mean and the barriers by 5% of theirs. In narrower gaps those were 1.3%, 7% and 27%, the last mostly in a few cases. Cross-sections typically moved under twofold, but at worst by over 10⁵ (in Ge). By the later, fuller set of those repeats, about one in nine distances between the minima, and one in seven Huang–Rhys factors, moved by 10% or more. Searching 26 crossings in all coordinates changed their barriers by about 20% of their mean, and lowered 5 by over 0.1 eV. In a small cell, VASP's HSE06 repeated 172 sums of the two relaxation energies to 0.3% of their mean in the wider gaps, and to 0.5% in the narrower. In one more it ended in another electronic state, and was 55% higher. A barrier that rests on an extended curve is rough. Searching 61 defects again, with three times the random moves, found a lower state at 7 of their 183 stable charges (4%).", "definitions": "Q is the mass-weighted distance along the straight line from the higher charge's minimum (x = 0) to the lower's (x = 1). A charge's relaxation energy is its energy at the other's structure above its own minimum. Its phonon energy is from the cell's curvature along Q about that minimum, and its Huang–Rhys factor counts the phonons in its relaxation. A barrier on the curves is the least classical energy at which the two states meet, with the carrier at its band's edge. Tunnelling or a crossing off the line can make a real activation energy far lower, and a repulsive centre's field adds to it. Marcus's is (released − λ)²/4λ, for the mean relaxation energy λ, where the two are within twofold. A capture is inverted if it releases more than the final charge's relaxation energy. Light's energies are vertical ones, between the level and that band's edge. They're given where they lie in the gap and both charges keep the carrier on the defect, and don't show that it glows. A width is at half height, for a Gaussian. It takes one vibration along the line for all those in the cell, and so is narrower than they would give wherever soft and stiff ones both take part. A cross-section is for direct capture by many phonons alone, into one final structure, and is the coefficient over √(3kT/m), with the density-of-states mass. It leaves out capture through excited or hydrogen-like states, other vibrations, Auger capture and light, so a real one can be far larger. The carrier is taken to be in its band, though many oxides trap holes by themselves. A host's atom between the sites, with an empty site beside it, has sometimes just swung aside by about 1 Å, with its bonds whole. A small v is a vacancy.", "notes_with_values_in_HSE06_unless_they_name_another_method": ["Some of these results are doubtful; see the notes after them."], "band_gap_eV": {"HSE06": 8.11, "DD-r²SCAN": 10.15, "HISS": 9.45, "r²SCAN": 7.15}, "level_above_valence_band_eV": {"HSE06": 2.05, "DD-r²SCAN": 2.87, "HISS": 2.58, "r²SCAN": 1.05}, "distance_between_the_minima_u½Å": {"HSE06": 3.46, "DD-r²SCAN": 3.56, "HISS": 3.61, "r²SCAN": 3.31}, "longest_move_of_an_atom_Å": {"HSE06": 0.47, "DD-r²SCAN": 0.49, "HISS": 0.49, "r²SCAN": 0.44}, "part_of_each_relaxation_energy_from_ions_beyond_the_cell_eV": 0.39, "states": [{"charge": 1, "net_spin_μB": 0, "structure_in_HSE06": "One N lies 0.68 Å from a 4-fold site of O, with 1 O at 1.53 Å, 3 Al at 1.89 to 1.94 Å and 1 Y at 2.20 Å. One Y lies 0.39 Å from a 6-fold site of Al, with 7 O at 2.08 to 3.05 Å and 1 N at 2.20 Å. Those two atoms are 2.20 Å apart. Of the host's other atoms, these have drawn apart: Al–O from 1.86 to 2.42 Å.", "relaxation_energy_eV": {"HSE06": 2.33, "DD-r²SCAN": 2.69, "HISS": 2.8, "r²SCAN": 1.63}, "phonon_energy_meV": {"HSE06": 65, "DD-r²SCAN": 67, "HISS": 70, "r²SCAN": 59}, "Huang_Rhys_factor": {"HSE06": 33.0, "DD-r²SCAN": 38.0, "HISS": 38.0, "r²SCAN": 25.0}}, {"charge": 0, "net_spin_μB": 1, "structure_in_HSE06": "One N lies 0.38 Å from a 4-fold site of O, with 3 Al at 1.86 to 1.96 Å, 1 Y at 2.08 Å and 1 O at 2.28 Å. One Y lies on a 6-fold site of Al, with 5 O at 2.07 to 2.27 Å and 1 N at 2.08 Å. Those two atoms are 2.08 Å apart.", "relaxation_energy_eV": {"HSE06": 4.7, "DD-r²SCAN": 5.09, "HISS": 5.24, "r²SCAN": 4.36}, "phonon_energy_meV": {"HSE06": 56, "DD-r²SCAN": 58, "HISS": 58, "r²SCAN": 56}, "Huang_Rhys_factor": {"HSE06": 81.0, "DD-r²SCAN": 85.0, "HISS": 88.0, "r²SCAN": 75.0}}], "electron_capture": {"reaction": "N_O–Y_Al(+1) + e⁻ → N_O–Y_Al(0)", "centre": "attractive", "energy_released_eV": {"HSE06": 6.07, "DD-r²SCAN": 7.28, "HISS": 6.86, "r²SCAN": 6.1}, "barrier_rests_on_an_extended_curve_in": "HSE06, DD-r²SCAN, HISS and r²SCAN", "barrier_on_the_curves_eV": {"DD-r²SCAN": "0.3 to 0.6, by where the extension begins", "HISS": "0.2 to 0.3, by where the extension begins", "r²SCAN": "0.2 to 0.3, by where the extension begins"}, "Marcus's_barrier_eV": {"DD-r²SCAN": 0.74, "HISS": 0.5}, "emitted_light_eV": {"HSE06": 1.37, "DD-r²SCAN": 2.18, "HISS": 1.62, "r²SCAN": 1.74}, "its_width_at_0_K_eV": {"DD-r²SCAN": 1.27, "HISS": 1.24, "r²SCAN": 1.24}, "absorbed_light_that_frees_the_carrier_eV": {"DD-r²SCAN": 9.97}, "doubts_on_the_cross_section": "In HSE06 the curves cross close to the minimum at which the coupling was taken, where a coupling that is linear in the move vanishes, so the cross-section may be off tenfold or more, mostly by being too small. An attractive centre often captures much faster through its hydrogen-like states.", "direct_multiphonon_cross_section_at_300_K_cm²": {"HSE06": 4.4e-15}, "in_HSE06": {"coupling_eV_per_u½Å": 0.31, "coupling_taken_at": "N_O–Y_Al(+1)", "Sommerfeld_factor_at_300_K": 10.0, "coefficient_at_300_K_cm³_per_s": 8.3e-08, "cross_section_cm²": {"150 K": 6.5e-15, "450 K": 4.4e-15}, "its_activation_energy_near_300_K_eV": 0.0}}, "hole_capture": {"reaction": "N_O–Y_Al(0) + h⁺ → N_O–Y_Al(+1)", "centre": "neutral", "energy_released_eV": {"HSE06": 2.05, "DD-r²SCAN": 2.87, "HISS": 2.58, "r²SCAN": 1.05}, "barrier_on_the_curves_eV": {"HSE06": 0.03, "DD-r²SCAN": 0.01, "HISS": 0.01}, "Marcus's_barrier_eV": {"DD-r²SCAN": 0.07, "HISS": 0.13}, "emitted_light_eV": {"DD-r²SCAN": 0.18}, "absorbed_light_that_frees_the_carrier_eV": {"HSE06": 6.74, "DD-r²SCAN": 7.97, "HISS": 7.82, "r²SCAN": 5.41}, "doubts_on_the_cross_section": "The coupling along the line is very weak, as it is where symmetry forbids it, so other vibrations, or a band just past the edge, may carry the capture.", "direct_multiphonon_cross_section_at_300_K_cm²": {"HSE06": 3.2e-18, "DD-r²SCAN": 4e-18, "HISS": 4.4e-18, "r²SCAN": 1.2e-19}, "its_range_among_the_hybrids_in_decades": 0.1, "in_HSE06": {"coupling_eV_per_u½Å": 0.0004, "coupling_taken_at": "N_O–Y_Al(+1)", "Sommerfeld_factor_at_300_K": 1.0, "coefficient_at_300_K_cm³_per_s": 2.5e-11, "cross_section_cm²": {"150 K": 4.6e-18, "450 K": 2.5e-18}, "its_activation_energy_near_300_K_eV": -0.01}}, "agreement_between_methods": {"the_level_lies": {"in the gap's lower half": "HSE06, DD-r²SCAN, HISS and r²SCAN"}, "the_electron's_capture_is": {"inverted": "HSE06, DD-r²SCAN, HISS and r²SCAN"}, "the_hole's_capture_is": {"not inverted": "HSE06, HISS and r²SCAN", "inverted": "DD-r²SCAN"}, "range_of_λ_among_the_hybrids_as_percent_of_its_mean": 13}, "atoms_in_HSE06": {"orbital_that_takes_the_carrier": "By Löwdin's projections at x = 0.5 and one k-point, which can make like atoms differ, it has 54% on N1 (mostly p), 26% on O1 (mostly p) and 7% on Y1 (mostly d), and 0% on the half of the atoms that is furthest from the defect.", "bonds_and_near_distances_that_change_most_Å_from_+1_to_0": ["O1–N1 1.527 → 2.276", "Al4–O1 2.417 → 1.839", "O8–Y1 2.959 → 3.137", "Al2–O7 2.169 → 2.017", "O9–Y1 3.325 → 3.186", "N1–Y1 2.196 → 2.082"], "columns": "atom | place at x = 0, in Å from the defect's middle | move to x = 1, in Å | moments at x = 0 and 1, in μB | Bader charges likewise", "nearest_atoms": ["N1 | -0.42 0.98 0.25 | 0.00 -0.31 0.01 | 0.00 0.64 | -1.37 -1.67", "Y1 | 0.42 -0.98 -0.25 | 0.06 -0.13 -0.08 | 0.00 0.09 | 2.20 2.17", "O1 | -0.42 2.51 0.20 | 0.18 0.43 0.02 | 0.00 0.10 | -1.16 -1.66", "Al1 | 0.57 1.60 1.74 | -0.09 0.05 -0.12 | 0.00 0.02 | 2.58 2.58", "Al2 | 0.51 1.65 -1.31 | 0.01 0.02 0.17 | 0.00 0.02 | 2.57 2.58", "Al3 | -2.01 0.32 1.14 | 0.01 -0.08 0.00 | 0.00 0.02 | 2.57 2.58", "O2 | 2.41 -1.26 0.28 | 0.04 0.01 0.00 | 0.00 0.00 | -1.65 -1.65", "O3 | -0.56 -2.75 0.27 | -0.03 -0.03 0.01 | 0.00 0.00 | -1.65 -1.65", "O4 | -1.03 -1.16 -1.98 | -0.01 -0.04 -0.02 | 0.00 0.00 | -1.67 -1.67", "O5 | 1.24 0.18 -2.02 | -0.01 0.02 0.01 | 0.00 0.00 | -1.68 -1.68", "O6 | 1.26 -2.42 -1.94 | 0.03 -0.02 -0.04 | 0.00 0.02 | -1.67 -1.66", "O7 | 1.99 1.60 0.27 | -0.01 0.01 -0.03 | 0.00 0.00 | -1.71 -1.72", "O8 | -1.09 -1.01 2.29 | -0.05 -0.04 0.07 | 0.00 0.01 | -1.72 -1.72", "O9 | 2.15 -3.78 0.25 | -0.01 0.01 -0.01 | 0.00 0.00 | -1.72 -1.72", "Al4 | 0.57 4.47 1.21 | -0.06 -0.09 -0.11 | 0.00 0.01 | 2.58 2.59"]}, "curves_in_HSE06": {"columns": "x | Q in u½Å | the cell's energy in eV above its own minimum, of N_O–Y_Al(+1) | of N_O–Y_Al(0). Brackets mark a point that the curve leaves out, as one charge's electrons are changing their state there or before it, and a dash one that wasn't obtained.", "points": ["-0.49 | -1.69 | 2.668 | –", "-0.39 | -1.34 | 1.453 | –", "-0.28 | -0.96 | 0.629 | (6.532)", "-0.19 | -0.67 | 0.279 | (5.943)", "0.00 | 0.00 | 0.000 | 4.301", "0.25 | 0.87 | 0.269 | 2.294", "0.50 | 1.73 | 0.816 | 0.978", "0.75 | 2.60 | 1.393 | 0.249", "1.00 | 3.46 | 1.936 | 0.000", "1.19 | 4.12 | 2.445 | 0.173", "1.35 | 4.67 | 3.074 | 0.638", "1.50 | 5.18 | 3.973 | 1.445", "1.64 | 5.67 | (5.235) | 2.654"]}, "host_crystal": {"primitive_cell_Å": ["-4.7596 0.0000 0.0000", "2.3798 -4.1219 0.0000", "-2.3798 1.3740 4.3321"], "supercell_matrix": [[-2, -3, -1], [0, 2, -1], [3, 0, -1]], "nearest_image_Å": 12.7, "means_over_directions_in_r²SCAN": {"optical_permittivity": 3.1, "static_permittivity": 10.1, "mean_longitudinal_optical_phonon_meV": 108}, "masses_of_one_band_and_valley_in_HSE06": {"electron": {"density_of_states": 0.38, "harmonic_mean": 0.38}, "hole": {"density_of_states": 2.1, "harmonic_mean": 0.9}}}, "notes_on_the_results": {"notes_with_values_in_HSE06_unless_they_name_another_method": ["At the other charge's structure N_O–Y_Al(+1) has a lower electronic state than the one whose values are given: by 0.29 eV in HSE06 (net spin 2 μB), 0.46 eV in DD-r²SCAN (net spin 0 μB), 0.35 eV in HISS (net spin 0 μB) and 0.21 eV in r²SCAN (net spin 2 μB).", "This N_O–Y_Al(0) lies 0.25 eV above the lowest that was found at that charge, and so is metastable. The level between the two charges' lowest states is at 1.80 eV from the valence band's edge.", "In DD-r²SCAN and HISS the range of the electron's barrier includes an extension from a point at which two orbitals seem to mix, which tends to be too high."]}, "run_times": ["HSE06 relaxation and search for lower electronic states in our DFT code, 4 runs (190 atoms): 19 to 27 s each on one H100.", "HSE06 in our DFT code: both charges' relaxations, the points of both curves, and the searches for lower electronic states (190 atoms): 187 s on one H100.", "HSE06 relaxation of the perfect supercell, and band edges in the primitive cell, in our DFT code (190 atoms): 22 s on one H200.", "HSE06 electron–phonon couplings with the band edges in our DFT code (190 atoms): 49 s on one H100.", "DD-r²SCAN in our DFT code: both charges' relaxations, the points of both curves, and the searches for lower electronic states (190 atoms): 280 s on one H100.", "DD-r²SCAN relaxation of the perfect supercell, and band edges in the primitive cell, in our DFT code (190 atoms): 14 s on one H200.", "HISS in our DFT code: both charges' relaxations, the points of both curves, and the searches for lower electronic states (190 atoms): 248 s on one H100.", "HISS relaxation of the perfect supercell, and band edges in the primitive cell, in our DFT code (190 atoms): 28 s on one H200.", "r²SCAN in our DFT code: both charges' relaxations, the points of both curves, and the searches for lower electronic states (190 atoms): 677 s on 32 vCPUs (Intel Xeon 6975P-C).", "r²SCAN relaxation of the perfect supercell, and band edges in the primitive cell, in our DFT code (190 atoms): 12 s on 32 vCPUs (AMD EPYC)."]}